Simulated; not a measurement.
{"formula": "LaAuTe2", "space_group": "Pbcm", "property": "large polarons", "method": {"name": "r²SCAN+rVV10, by Fröhlich's model and Feynman's solution of it, from the band masses, the Born charges and the vibrations at Γ, with the response to a field in r²SCAN", "program": "dft", "known_error": "In our tests on six simple semiconductors and halides, the electrons' coupling lay within 20% of the value that follows from measurements in five (listed by Devreese, arXiv:cond-mat/0004497) and was half of it in CuCl (whose measured phonon we took from memory), and holes, edges of d or f bands and compounds of Pb, Bi or Po weren't tested."}, "notes": ["Spin–orbit coupling is left out. Where an edge is made of the levels of Au or Te, other than s levels, it can change that carrier's mass severalfold, and the other values change with the mass.", "Masses are in electron masses, at the polar phonons' energy from each band edge, and α is the Fröhlich coupling. The model leaves out short-range forces, which can trap a carrier whatever its α.", "Here k is in the reciprocal vectors of the cell that is given.", "The remaining notes are on the crystal's structure and ground state.", "Without spin–orbit coupling, a narrow gap in r²SCAN+rVV10 of a compound of Sb, Te, Hg or Tl can be too wide as well as too narrow.", "With spin–orbit coupling a gap in r²SCAN+rVV10 is usually too narrow, so it needn't be nearer the real one than the gap without."], "caution": "Some of these results are doubtful; see the notes after them.", "structure": {"cell": {"a": 6.837, "b": 8.085, "c": 8.445}, "sites": [["La", "4d", 0.1765, 0.0449, 0.25], ["Au", "4c", 0.4927, 0.25, 0], ["Te", "4c", 0.9083, 0.25, 0], ["Te", "4d", 0.3655, 0.4229, 0.25]], "relaxed_in": "r²SCAN+rVV10", "starting_structure": "a calculated one from the Open Quantum Materials Database"}, "values": {"electron_frohlich_coupling": 0.491, "electron_polaron_binding_meV": 8.5, "electron_polaron_mass_m_e": 0.28, "hole_frohlich_coupling": 0.631, "hole_polaron_binding_meV": 10, "hole_polaron_mass_m_e": 0.49, "mean_longitudinal_polar_phonon_meV": 17}, "ground_state": {"method": "r²SCAN+rVV10", "program": "dft", "energy_above_hull_meV_per_atom": 25, "magnetic_order": "none"}, "notes_on_the_results": {"notes": ["ε∞ is 12.81 and ε₀ is 21.0, and 1/ε∞ − 1/ε₀, as a mean over directions, is 0.0304. The longitudinal polar modes that screen most lie between 10 and 20 meV.", "Electrons, at a point near k = (0, 0.02, 0.46): the conductivity mass is 0.25, and α uses ⟨√m⟩² = 0.31. Summed over the polar modes, α is 0.49, and with a mean phonon of 17 meV the length √(ħ/2mω) is 26.7 Å. The polaron is bound by 8.5 meV, and its mass is 0.28. With the band's anisotropy, the coupling adds to the polaron's mass, to first order, as α = 0.63 would in a round band. By direction and band, the masses run from about 0.11 to 0.62 or more, so one mass stands for them only roughly. Another valley at a point near k = (0.14, 0, 0), 0.13 eV further from the gap, is left out.", "Holes, at Γ: the conductivity mass is 0.43, and α uses ⟨√m⟩² = 0.51. Summed over the polar modes, α is 0.63, and with a mean phonon of 16 meV the length √(ħ/2mω) is 21.2 Å. The polaron is bound by 10.5 meV, and its mass is 0.49. With the band's anisotropy, the coupling adds to the polaron's mass, to first order, as α = 0.78 would in a round band. By direction and band, the masses run from about 0.21 to 1.2 or more, so one mass stands for them only roughly. Another valley at the zone-boundary point k = (0.5, 0, 0), 0.08 eV further from the gap, is left out.", "Each band within 0.12 eV of an edge is calculated out to 0.4 Å⁻¹ from it, and interpolated smoothly between the calculated directions. The conductivity mass is from the carriers' mean squared speed in those bands, by Boltzmann's weights. Their kT is set to two fifths of the phonons' energy, so that a parabolic band's current would be carried at that energy.", "For the coupling and the range of masses, a band is taken as a parabola in each direction, which understates α and the polaron's mass where it flattens further out. Where it doesn't reach the phonons' energy, the parabola is fitted where it comes nearest to that, and is rough. In the coupling, a split-off band counts by its Boltzmann factor at 300 K, or is left out if it's over 0.04 eV away and flat in some direction. A polaron's mass is the conductivity mass times the factor that Feynman's whole solution gives for the ellipsoid that best fits its band.", "With so narrow a calculated gap, ε∞ and a light band's mass can be far off, and the polarons' values with them."]}, "run_times": {"this_property": ["r²SCAN+rVV10 finite-difference Γ-point phonons with their ground state (16 atoms, 54 k-points): 5.5 min on 16 vCPUs (Intel Xeon).", "r²SCAN DFPT permittivity and Born charges with their ground state (16 atoms, 54 k-points, further k-points of its own for the field's response): 2.8 min on 16 vCPUs (Intel Xeon).", "r²SCAN+rVV10 single point with band energies, 2 runs (16 atoms, 24 k-points): 29 s (bands at 56 k-points) and 52 s (bands at 204 k-points) on 16 vCPUs (Intel Xeon).", "r²SCAN+rVV10 single point with band energies, 6 runs (16 atoms, 24 k-points): from 21 s (bands at 1 k-point) to 48 s (bands at 14 k-points) on 4 vCPUs (Intel Xeon), summing to 3.8 min.", "Together these used 2.8 vCPU-hours."]}}